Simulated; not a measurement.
{"formula": "BaCa2S3", "space_group": "P-3m1", "property": "Seebeck coefficient against doping and temperature", "of": {"carriers": "electrons"}, "method": {"name": "Boltzmann equation at a constant relaxation time, on r²SCAN's bands with spin–orbit coupling and without rVV10", "program": "The DFT code and BoltzTraP2 26.3.1", "known_error": "In our only tests with gaps over 1 eV in r²SCAN, on three oxides and TiCoSb, whose gaps reach 2.2 eV, it fell short of all 14 measured coefficients, typically by a third. Our checks add no k-points between the lines that a note describes, so a value can occasionally be off by several times what they show, above all where many bands cross near an edge, as in a supercell."}, "notes": ["Each mass is that of one parabolic band with as many electrons and the same conductivity or Seebeck coefficient.", "The values without an axis are for grains of all orientations side by side.", "While one sign of carrier conducts, the coefficient depends on how the relaxation time changes with energy, and not on its length. The second set of values has scattering in proportion to the density of states, which in doped crystals missed measurements by more, nearly always falling short, and sometimes had the wrong sign.", "The highest power factor is sought among the dopings of 10¹⁷ to 10²¹ per cm³ that give the coefficient the carriers' own sign, and leave the Fermi level within 0.5 eV of the gap.", "Doping only moves the Fermi level in the static crystal's bands, which is crude at 10²¹ per cm³. Phonon drag and polarons are left out, and whether the crystal can be so doped or so heated isn't calculated.", "The remaining notes are on the crystal's structure and ground state.", "The gap in r²SCAN+rVV10 is typically 20 to 30% too narrow, by our tests."], "structure": {"cell": {"a": 4.168, "c": 10.311}, "sites": [["Ba", "1a", 0, 0, 0], ["Ca", "2d", "1/3", "2/3", 0.3456], ["S", "1b", 0, 0, 0.5], ["S", "2d", "1/3", "2/3", 0.8081]], "relaxed_in": "r²SCAN+rVV10", "starting_structure": "a calculated one from the Open Quantum Materials Database"}, "values": {"net_doping_per_cm3": [1e+18, 1e+19, 1e+20, 1e+21], "seebeck_coefficient_microvolt_per_K": {"300 K": [-506, -310, -132, -33], "600 K": [-596, -398, -208, -64], "900 K": [-648, -450, -256, -91]}, "seebeck_coefficient_with_scattering_by_density_of_states_microvolt_per_K": {"300 K": [-460, -266, -98, -16], "600 K": [-548, -351, -164, -34], "900 K": [-599, -401, -209, -55]}, "seebeck_coefficient_by_axis_microvolt_per_K": {"a": {"300 K": [-506, -310, -133, -35], "600 K": [-597, -400, -210, -69], "900 K": [-652, -454, -260, -99]}, "c": {"300 K": [-504, -308, -131, -28], "600 K": [-592, -394, -203, -50], "900 K": [-638, -440, -245, -69]}}, "conductivity_over_relaxation_time_1e18_per_ohm_m_s": {"300 K": [0.062, 0.62, 6.1, 54], "600 K": [0.06, 0.6, 5.9, 53], "900 K": [0.058, 0.58, 5.7, 51]}, "conductivity_over_relaxation_time_by_axis_1e18_per_ohm_m_s": {"a": {"300 K": [0.064, 0.64, 6.3, 59], "600 K": [0.063, 0.63, 6.2, 58], "900 K": [0.061, 0.61, 6.1, 57]}, "c": {"300 K": [0.058, 0.58, 5.6, 46], "600 K": [0.055, 0.55, 5.4, 43], "900 K": [0.051, 0.51, 5.0, 40]}}, "fermi_level_above_the_conduction_band_bottom_eV": {"300 K": [-0.09, -0.03, 0.06, 0.31], "600 K": [-0.23, -0.11, 0.03, 0.3], "900 K": [-0.39, -0.21, -0.02, 0.29]}, "conductivity_mass_in_electron_masses": {"300 K": [0.45, 0.45, 0.46, 0.52], "600 K": [0.47, 0.47, 0.47, 0.53], "900 K": [0.49, 0.49, 0.49, 0.55]}, "seebeck_mass_in_electron_masses": {"300 K": [1.1, 1.1, 1.1, 1.1], "600 K": [1.1, 1.1, 1.1, 1.1], "900 K": [1.1, 1.1, 1.1, 1.1]}, "highest_power_factor_over_relaxation_time_1e10_W_per_m_K2_s": {"300 K": 11, "600 K": 29, "900 K": 49}, "doping_at_that_power_factor_per_cm3": {"300 K": 1e+20, "600 K": 3e+20, "900 K": 4e+20}, "seebeck_coefficient_at_that_power_factor_microvolt_per_K": {"300 K": -135, "600 K": -138, "900 K": -147}, "gap_of_these_bands_eV": 2.41}, "ground_state": {"method": "r²SCAN+rVV10", "program": "dft", "energy_above_hull_meV_per_atom": 46, "magnetic_order": "none"}, "notes_on_the_results": {"notes": ["The bands have a gap of 2.41 eV, against a gap of 2.43 eV without spin–orbit coupling.", "Within 0.3 eV of their bottom, the conduction bands have minima at M (3 valleys). Valleys with a barrier of under 15 meV between them count as one. Where two bands cross, the interpolation can make the crossing look like a valley.", "The sums count the calculated bands' states within 1.2 eV of the band edges, with BoltzTraP2's limit on the Fermi function's argument (fd._FD_XMAX) set to 60. For the second set, our script finds the mean squared velocity at each energy in bins of 0.005 meV, on up to eight randomly shifted k-meshes.", "BoltzTraP2 interpolated the bands from 543 k-points that symmetry leaves distinct, and misses further points near the edges by about 1 meV. The crystal's lattice planes lie up to 10.3 Å apart, so each k-point near a band edge was put on a line of 12 across the zone, at right angles to those planes. As a check, the sums were repeated with lines of half as many, and with a Fourier series that is smoother from one line to the next, each time with other random shifts. That changes the given tables of Seebeck coefficients and conductivities by 1% or less, with a coefficient's size taken as at least 86 μV/K and at most 500."]}, "run_times": {"this_property": ["r²SCAN single point, 2 runs (6 atoms): 5 s (72 k-points) and 6 s (243 k-points) on 4 vCPUs (AMD EPYC).", "r²SCAN single point with band energies, 2 runs (6 atoms, 72 k-points): 6 s (bands at 11 k-points) and 8 s (bands at 58 k-points) on 4 vCPUs (AMD EPYC).", "r²SCAN+SOC single point with band energies, 3 runs (6 atoms, 72 k-points): from 7 s (bands at 31 k-points) to 25 s (bands at 118 k-points) on 16 vCPUs (Intel Xeon), summing to 45 s.", "r²SCAN+SOC single point with band energies, 2 runs (6 atoms, 72 k-points, bands at 169 k-points): 97 to 99 s each on 4 vCPUs (Intel Xeon).", "BoltzTraP2, band interpolation and Boltzmann transport, 3 runs (6 atoms, 9 bands): from 19 s (420 irreducible k-points) to 24 s (543 irreducible k-points) on 4 vCPUs (AMD EPYC), summing to 62 s.", "BoltzTraP2, band interpolation and search for valleys (6 atoms, 9 bands, 211 irreducible k-points): 3 s on 4 vCPUs (Intel Xeon).", "Together these used 31 vCPU-minutes."]}}